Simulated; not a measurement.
{"formula": "K2MgMo2O8·2H2O", "space_group": "P-1", "property": "effective masses", "method": {"name": "r²SCAN without spin–orbit coupling or phonons, as the bare bands' conductivity masses, averaged over each edge's carriers at 300 K", "program": "The DFT code and BoltzTraP2 26.3.1"}, "notes": ["A carrier's mass is the harmonic mean over directions.", "The distance to the next band is the least at one k-point, among the states within 0.1 eV of the edge.", "Coordinates of k are in the reciprocal axes of the conventional cell.", "The remaining notes are on the crystal's structure and ground state.", "In a wide-gap oxide of Ti, V, Nb, Ta, Mo or W, the gap in r²SCAN is typically 0 to 15% below the measured edge of absorption, by our tests."], "caution": "Some of these results are doubtful; see the notes after them.", "structure": {"cell": {"a": 5.862, "b": 6.486, "c": 7.7, "alpha": 110.9, "beta": 96.28, "gamma": 109.25}, "sites": [["K", "2i", 0.3383, 0.7108, 0.2425], ["Mg", "1a", 0, 0, 0], ["Mo", "2i", 0.3281, 0.6634, 0.7619], ["O", "2i", 0.0515, 0.986, 0.2672], ["O", "2i", 0.1007, 0.7055, 0.8917], ["O", "2i", 0.2378, 0.3507, 0.6255], ["O", "2i", 0.3547, 0.8128, 0.613], ["O", "2i", 0.3783, 0.2318, 0.0722], ["H", "2i", 0.0745, 0.1317, 0.7041], ["H", "2i", 0.123, 0.1314, 0.389]], "relaxed_in": "r²SCAN", "starting_structure": "a calculated one from the Materials Project"}, "values": {"electron_mass_mₑ": 3.9, "electron_masses_by_direction_mₑ": {"at 9° from [110]": 2.5, "at 7° from [1−10]": 3.5, "at 9° from the normal to the ab plane": 13}, "electron_density_of_states_mass_mₑ": 3.9, "effective_density_of_conduction_states_at_300_K_per_cm3": 2e+20, "conduction_bottom_at": "Γ", "distance_to_the_next_conduction_band_eV": 0.07, "hole_mass_mₑ": 9.5, "hole_masses_by_direction_mₑ": {"at 14° from a": 5.3, "at 16° from [111]": 9.7, "at 2° from [01−1]": 40}, "hole_density_of_states_mass_mₑ": 12, "effective_density_of_valence_states_at_300_K_per_cm3": 1.1e+21, "valence_top_at": "zone-boundary point k = (0, 0, 0.5)", "distance_to_the_next_valence_band_eV": 0.05}, "ground_state": {"method": "r²SCAN", "program": "dft", "energy_above_hull_meV_per_atom": 0, "magnetic_order": "none"}, "notes_on_the_results": {"notes": ["The remaining notes are on the crystal's structure and ground state.", "Learned potentials relaxed some other structures of this formula and put them higher, and DFT didn't calculate them, so one may still be lower."], "on_the_method": {"known_error": "We have no test on bands as narrow as its electrons' and holes', whose masses depend strongly on the functional, and whose real carriers often hop as small polarons."}}, "run_times": {"this_property": ["r²SCAN single point with band energies, 4 runs (19 atoms, 48 k-points): from 7 s (bands at 106 k-points) to 18 s (bands at 320 k-points) on 16 vCPUs (AMD EPYC), summing to 49 s.", "BoltzTraP2, band interpolation and Boltzmann transport (19 atoms, 11 bands, 378 irreducible k-points): 6 s on 4 vCPUs (Intel Xeon).", "Together these used 13 vCPU-minutes."]}}